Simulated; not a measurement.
{"formula": "Ti5PtSb2", "space_group": "I4/mcm", "property": "plasma frequency and Fermi velocity", "method": {"name": "r²SCAN", "program": "The DFT code and BoltzTraP2 26.3.1", "known_error": "In our tests on 28 metals, its plasma frequencies missed the measured ones by 13% in the median and were mostly too high, most of all in the magnets Fe and FeSn, at 1.7 and 2.6 times the measured."}, "notes": ["BoltzTraP2 interpolated the bands from 468 irreducible k-points. The sums over the Fermi surface are at 300 K, without spin–orbit coupling. The plasma frequency is Drude's, unscreened. All electrons are taken to have one mean free path λ, which isn't calculated. Correlations that make electrons heavier are left out.", "These are the figures of the magnetic order that is given, and can change much with that order."], "caution": "The crystal's structure or ground state is in some doubt; see the notes after the results.", "structure": {"cell": {"a": 10.44, "c": 5.261}, "sites": [["Ti", "4b", 0, 0.5, 0.25], ["Ti", "16k", 0.075, 0.2161, 0], ["Pt", "4a", 0, 0, 0.25], ["Sb", "8h", 0.1625, 0.6625, 0]], "relaxed_in": "r²SCAN", "starting_structure": "a calculated one, made by putting other elements into a structure from the Materials Project or the Crystallography Open Database and relaxing it with the learned potential PET-OMat"}, "values": {"plasma_frequency_eV": 2.2, "rms_fermi_velocity_1e5_m_per_s": 2.12, "resistivity_times_mean_free_path_1e-16_ohm_m2": 23.3, "lowest_plasma_frequency_eV": 1.78, "highest_plasma_frequency_eV": 2.87, "resistivity_times_mean_free_path_along_best_axis_1e-16_ohm_m2": 14.7, "resistivity_times_mean_free_path_along_worst_axis_1e-16_ohm_m2": 33.0, "spin_polarisation_of_current_percent": 4}, "ground_state": {"method": "r²SCAN", "program": "dft", "energy_above_hull_meV_per_atom": 9, "magnetic_order": "ferromagnetic", "kind_of_order_is_decided_in_this_method": false}, "notes_on_the_results": {"notes": ["The plasma frequency is 1.78 eV in the ab plane and 2.87 along c, with a root mean square of 2.20.", "The resistivity times λ is 33.0 × 10⁻¹⁶ Ω m² in the ab plane and 14.7 along c, with a harmonic mean of 23.3.", "The mean plasma frequency is 1.59 eV for the majority spin and 1.53 eV for the minority spin, which add in squares. In these sums the two spins have 0.33 and 0.41 states per eV and atom, with root-mean-square velocities of 2.30 and 1.97 × 10⁵ m/s. With one relaxation time, the current's spin polarisation is 4%, in favour of the majority spin.", "The remaining notes are on the crystal's structure and ground state.", "The magnetic order is undecided, since the lowest states are too close to rank with confidence. DFT often gives a metal weak moments that the real one lacks, so this one's may not be real."]}, "run_times": {"this_property": ["r²SCAN single point with band energies, 7 runs (16 atoms, 320 k-points, spin-polarised): from 32 s (bands at 42 k-points) to 2.0 min (bands at 320 k-points) on 16 vCPUs (AMD EPYC), summing to 8.7 min.", "BoltzTraP2, band interpolation and Boltzmann transport, 4 runs (16 atoms): from 5 s (25 bands, 210 irreducible k-points) to 7 s (25 bands, 468 irreducible k-points) on 4 vCPUs, summing to 25 s.", "Together these used 2.3 vCPU-hours."]}}